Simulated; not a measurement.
{"formula": "Ga5P3Te2S", "space_group": "Pmm2", "property": "phonon spectrum", "method": {"name": "harmonic phonons by finite displacements in r²SCAN", "program": "The DFT code for the forces and phonopy 4.13 for the dynamical matrices, with our own scripts for the force constants, their interpolation and the sums", "known_error": "In our tests of r²SCAN on insulators without moments, the highest optical frequency at Γ, without any longitudinal shift, was typically 1.3% from the measured one (91 crystals) and the entropy at 298 K 1.2% (62), with nine in ten within about 6 and 4%, but one soft polar mode was 30% too low. Those tests had phonopy's usual interpolation, and not this one, which hasn't been tested against measurement. It's least sure for the softest sound waves, which it can make too stiff or too soft, and so for the displacements, above all in layers, chains or molecules."}, "notes": ["The force constants are from frozen waves at 8 distinct wavevectors, on a superlattice that is at least 7 Å across.", "The LO–TO splitting is from Born charges and ε∞ found by perturbation theory with r²SCAN.", "The optical frequencies at Γ are without the shift of the longitudinal modes.", "On a superlattice under 10 Å across the displacements may be off by 5% or more, since it has few of the long waves on which they rest.", "The sums over the modes are given whether or not the crystal survives to each temperature, and leave out anharmonicity and thermal expansion.", "An instability between the calculated wavevectors could be missed, as could a weak one to a uniform strain.", "The Debye temperature is that of a Debye spectrum with the same mean frequency, and can lie far from the usual one, which rests on the sound waves.", "Wavevectors q are in the reciprocal axes of the conventional cell.", "The values leave out spin–orbit coupling."], "caution": "The crystal's structure or ground state is in some doubt; see the notes after the results.", "structure": {"cell": {"a": 3.966, "b": 11.694, "c": 5.599}, "sites": [["Ga", "1a", 0, 0, 0], ["Ga", "2g", 0, 0.3396, 0.0405], ["Ga", "2h", 0.5, 0.1565, 0.4978], ["P", "1c", 0.5, 0, 0.7597], ["P", "2g", 0, 0.1634, 0.2579], ["Te", "2h", 0.5, 0.3485, 0.7338], ["S", "1b", 0, 0.5, 0.2634]], "relaxed_in": "r²SCAN", "starting_structure": "a calculated one, made by putting other elements into a structure from the Materials Project or the Crystallography Open Database and relaxing it with the learned potential PET-OMat"}, "values": {"has_imaginary_modes": false, "highest_frequency_cm-1": 392, "optical_frequencies_at_gamma_cm-1": [46, 61, 69, 87, 90, 93, 94, 104, 105, 130, 144, 145, 183, 187, 188, 199, 211, 218, 234, 323, 326, 334, 336, 338, 342, 342, 352, 372, 375, 383], "highest_longitudinal_frequency_at_gamma_cm-1": 392, "frequencies_at_zone_boundary_cm-1": {"q = (0, 1/2, 0)": [23, 34, 36, 49, 68, 72, 74, 89, 93, 94, 105, 112, 117, 132, 152, 184, 187, 188, 204, 213, 216, 231, 318, 333, 334, 336, 338, 341, 348, 360, 372, 386, 392], "q = (0, 0, 1/2)": [50, 52, 57, 61, 62, 81, 81, 81, 89, 89, 91, 96, 121, 160, 168, 178, 186, 190, 201, 213, 226, 234, 323, 332, 336, 336, 338, 348, 357, 359, 363, 363, 377], "q = (0, 1/2, 1/2)": [50, 52, 55, 65, 76, 78, 82, 85, 89, 90, 93, 97, 123, 148, 160, 174, 186, 190, 208, 216, 230, 230, 319, 336, 336, 338, 340, 343, 354, 357, 364, 368, 377], "q = (1/2, 0, 1/2)": [52, 62, 67, 68, 82, 84, 101, 110, 116, 120, 134, 139, 140, 176, 184, 196, 198, 204, 205, 214, 218, 226, 314, 322, 328, 330, 338, 341, 342, 359, 362, 369, 375], "q = (1/2, 0, 0)": [65, 76, 77, 80, 84, 85, 98, 107, 108, 120, 121, 132, 135, 168, 180, 184, 196, 199, 213, 217, 229, 241, 317, 325, 327, 333, 341, 342, 350, 356, 359, 363, 373], "q = (1/2, 1/2, 1/2)": [66, 69, 74, 77, 84, 85, 94, 111, 112, 117, 123, 138, 145, 178, 182, 193, 201, 207, 208, 210, 212, 225, 313, 323, 323, 332, 334, 341, 352, 359, 361, 370, 376], "q = (1/2, 1/2, 0)": [73, 77, 81, 86, 87, 88, 94, 106, 108, 122, 123, 127, 134, 167, 176, 178, 198, 201, 212, 213, 235, 242, 312, 324, 332, 333, 341, 342, 348, 351, 360, 368, 372]}, "dispersion_cm-1": {"(ζ, 0, 0)": {"ζ = 0": [0, 0, 0, 46, 61, 69, 87, 93, 94, 94, 104, 105, 130, 144, 145, 183, 188, 198, 199, 211, 218, 233, 323, 326, 334, 336, 342, 342, 352, 361, 372, 375, 383], "ζ = 1/4*": [45, 57, 58, 75, 76, 86, 89, 93, 111, 113, 119, 127, 133, 149, 165, 184, 193, 201, 205, 214, 217, 228, 321, 324, 327, 339, 342, 343, 349, 365, 366, 370, 371], "ζ = 1/2": [65, 76, 77, 80, 84, 85, 98, 107, 108, 120, 121, 132, 135, 168, 180, 184, 196, 199, 213, 217, 229, 241, 317, 325, 327, 333, 341, 342, 350, 356, 359, 363, 373]}, "(0, ζ, 0)": {"ζ = 0": [0, 0, 0, 46, 61, 69, 87, 90, 93, 94, 104, 105, 130, 144, 145, 183, 187, 188, 201, 212, 218, 233, 324, 326, 334, 336, 338, 342, 352, 355, 375, 382, 392], "ζ = 1/4*": [14, 21, 38, 42, 57, 70, 89, 90, 93, 93, 102, 105, 130, 132, 151, 184, 187, 188, 202, 213, 217, 232, 320, 330, 334, 336, 338, 342, 349, 358, 373, 384, 392], "ζ = 1/2": [23, 34, 36, 49, 68, 72, 74, 89, 93, 94, 105, 112, 117, 132, 152, 184, 187, 188, 204, 213, 216, 231, 318, 333, 334, 336, 338, 341, 348, 360, 372, 386, 392]}, "(0, 0, ζ)": {"ζ = 0": [0, 0, 0, 46, 61, 69, 87, 90, 93, 95, 104, 105, 130, 144, 147, 184, 187, 188, 199, 211, 220, 234, 323, 328, 334, 336, 338, 342, 348, 362, 372, 382, 383], "ζ = 1/4*": [37, 39, 48, 58, 59, 70, 80, 83, 88, 89, 102, 109, 115, 149, 166, 187, 189, 190, 200, 212, 218, 233, 325, 329, 335, 336, 338, 343, 353, 361, 367, 373, 380], "ζ = 1/2": [50, 52, 57, 61, 62, 81, 81, 81, 89, 89, 91, 96, 121, 160, 168, 178, 186, 190, 201, 213, 226, 234, 323, 332, 336, 336, 338, 348, 357, 359, 363, 363, 377]}}, "density_of_states": {"bin_width_cm-1": 20, "percent_of_modes": [0, 1, 5, 8, 10, 8, 6, 2, 4, 8, 9, 4, 0, 0, 0, 2, 13, 9, 9, 1]}, "mean_frequency_cm-1": 205, "mean_frequency_by_element_cm-1": {"Ga": 173, "P": 308, "Te": 118, "S": 227}, "debye_temperature_of_the_mean_frequency_K": 392, "widest_gap_cm-1": 70, "branch_groups": [{"branches": 22, "range_cm-1": [0, 242], "kinetic_energy_percent": {"Ga": 59, "Te": 27}}, {"branches": 11, "range_cm-1": [312, 392], "kinetic_energy_percent": {"P": 68, "Ga": 19, "S": 13}}], "zero_point_energy_meV_per_atom": 38.0, "vibrational_free_energy_meV_per_atom": {"50 K": 37, "100 K": 34, "200 K": 16, "298 K": -11, "600 K": -137, "1000 K": -362}, "vibrational_entropy_J_per_K_mol_atoms": {"50 K": 3.6, "100 K": 10.5, "200 K": 22.4, "298 K": 31.0, "600 K": 47.6, "1000 K": 60.1}, "isochoric_heat_capacity_J_per_K_mol_atoms": {"50 K": 6.7, "100 K": 13.6, "200 K": 20.3, "298 K": 22.6, "600 K": 24.3, "1000 K": 24.7}, "isochoric_specific_heat_at_298_K_J_per_g_K": 0.341, "mean_on_site_force_constant_N_per_m": {"Ga": 155, "P": 187, "Te": 133, "S": 123}, "rms_displacement_along_one_axis_at_298_K_Å": {"Ga": 0.095, "P": 0.086, "Te": 0.096, "S": 0.114}, "rms_displacement_along_one_axis_at_0_K_Å": {"Ga": 0.043, "P": 0.047, "Te": 0.039, "S": 0.058}, "rms_displacement_by_axis_at_298_K_Å": {"Ga": {"a": 0.096, "b": 0.09, "c": 0.097}, "P": {"a": 0.085, "b": 0.085, "c": 0.087}, "Te": {"a": 0.095, "b": 0.091, "c": 0.102}, "S": {"a": 0.147, "b": 0.093, "c": 0.093}}}, "ground_state": {"method": "r²SCAN", "program": "dft", "energy_above_hull_meV_per_atom": 46, "magnetic_order": "none"}, "notes_on_the_results": {"notes": ["For the interpolation, each force constant, apart from the dipoles' part, which is summed by Ewald's method, is shared among its pair's periodic images, with weights that fall as the seventh power of their distance, and the shares are then adjusted to meet Born and Huang's conditions of rotational invariance and zero stress. That leaves the modes at the superlattice's own wavevectors as they were calculated.", "The zone's boundary is listed only where a wave doubles the cell. The softest mode there has 52% of its kinetic energy on Ga, 33% on Te and 15% on P, and moves the atoms mostly along a.", "The dispersion's lines are in the reciprocal axes of the conventional cell, and run from Γ up to the wave that doubles the primitive cell. A point with * is interpolated, which is least sure for the lowest branches, and can make a real mode imaginary, or an imaginary one real. At ζ = 0 the longitudinal modes have their shift for that direction. On a superlattice under 10 Å across, a low mode with * can be off by half or more, as one was in our test of HfVGe.", "The remaining notes are on the crystal's structure and ground state.", "Without spin–orbit coupling, a narrow gap in r²SCAN of a compound of Sb, Te, Hg or Tl can be too wide as well as too narrow."]}, "run_times": {"this_property": ["r²SCAN single point, 23 runs (11 atoms, 96 k-points): 22 to 33 s each on 4 vCPUs (AMD EPYC), summing to 11 min.", "r²SCAN single point, 69 runs (22 atoms, 48 k-points): 14 to 23 s each on 16 vCPUs (AMD EPYC), summing to 20 min.", "r²SCAN DFPT permittivity and Born charges with their ground state (11 atoms, 100 k-points, 650-point k-mesh for the density and further k-points of its own for the field's response): 2.0 min on 16 vCPUs (AMD EPYC).", "phonopy, phonon spectrum and thermal properties from given force constants (11 atoms): 4 s on 4 vCPUs (Intel Xeon).", "phonopy, phonon spectrum and thermal properties from given force constants (11 atoms): 11 s on 1 vCPU (Intel Xeon).", "phonopy, phonon density of states from given force constants (11 atoms): 2 s on 1 vCPU (Intel Xeon).", "phonopy, phonon dispersion from given force constants (11 atoms): 1 s on 1 vCPU (Intel Xeon).", "Together these used 6.7 vCPU-hours."]}}